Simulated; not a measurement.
{"formula": "Ba8AgAu3", "space_group": "R-3m", "property": "electric field gradients and quadrupole couplings", "method": {"name": "r²SCAN+rVV10", "program": "dft", "known_error": "In our tests on 74 crystals, none a known magnet or with a U, 83 quadrupole couplings lay typically 10% from the measured ones, but small ones can be far off, and in four salts with nearly degenerate d orbitals Fe's Mössbauer splittings were mostly 1.6 to 3 times too large."}, "notes": ["Spin–orbit coupling is left out, which can move the gradients at and beside Au. In our tests it moved some heavy elements' by next to nothing, and Bi's in Bi₂Se₃ by over half.", "The gradients are those of the magnetic state, whose order, uneven filling of the orbitals or slight distortion can give a site a gradient or an asymmetry that the structure's symmetry forbids."], "caution": "Some of these results are doubtful; see the notes after them.", "structure": {"cell": {"a": 9.475, "c": 22.222}, "sites": [["Ba", "6c", 0, 0, 0.253], ["Ba", "18h", 0.1636, 0.8364, 0.5861], ["Ag", "3a", 0, 0, 0], ["Au", "9e", 0.5, 0, 0]], "relaxed_in": "r²SCAN+rVV10", "starting_structure": "a calculated one from the Alexandria database"}, "values": {"sites": null}, "ground_state": {"method": "r²SCAN+rVV10", "program": "dft", "energy_above_hull_meV_per_atom": 33, "magnetic_order": "ferromagnetic", "kind_of_order_is_decided_in_this_method": false}, "notes_on_the_results": {"notes": ["The gradients are for atoms at rest. Vzz is the tensor's principal value of largest size, in 10²¹ V/m², and η its asymmetry. C_Q is the size of eQVzz/h, for ¹⁹⁷Au, which has spin 3/2 and Q = +547 mb (Stone, IAEA, INDC(NDS)-0833, 2021). A site's number counts its element's sites in the structure's order. None is given as a value, since a gradient at Au didn't settle.", "The gradient at Au didn't settle, since its Vzz of about −1.76 changes by 0.50 on a coarser mesh of k-points.", "Vzz at other sites: Ba1 +1.89, Ba2 +1.97, Ag −0.05. Vzz at Ag is unsure, since it changes much with the k-points.", "At another element's site that isn't called unsure, a coarser mesh of k-points may change the gradient by up to a quarter, or by 0.04 × 10²¹ V/m² where it is small.", "The remaining notes are on the crystal's structure and ground state.", "The magnetic order is undecided, since a rougher run with opposed spins, which are slight within the atomic spheres, ended near or below parallel spins and wasn't followed up. DFT often gives a metal weak moments that the real one lacks, so this one's may not be real."]}, "run_times": {"this_property": ["r²SCAN+rVV10 single point with electric field gradients, 2 runs (12 atoms, spin-polarised, 800 eV cutoff): 3.3 min (196 k-points) and 3.5 min (7×7×7 k-mesh) on 16 vCPUs (AMD EPYC)."]}}